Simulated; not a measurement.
{"material": "amorphous SiO₂/largely crystalline HfO₂ with an oxide layer of 75% V and 25% Zr", "family": "dipole layers between amorphous silica and largely crystalline hafnia", "design": {"dopant": "Zr", "codopant": "V", "share": 75}, "added_cations_1e14_per_cm2": {"V": 5.44, "Zr": 1.81}, "method": "Learned potentials made this structure. NEP89 quenched the two films, and PET-MAD relaxed them, and then, with every mass set to 25 u, melted the middle of the stack at 5000 K, held it at 3200 K for 4.5 ps, cooled it to 1400 K in 9 ps and then to 100 K, and relaxed it. r²SCAN at 500 eV (PAW, Γ point, dipole correction) then relaxed it for up to 12 steps, towards 0.12 eV/Å. Atoms tagged 0 stayed where the potentials put them, and those tagged 2 moved as one body. The undoped stacks' and crystalline oxides' values were calculated beforehand in the DFT code, with the same PAW files. A threshold shift is the vacuum step of a blank, which is the same stack with a layer of HfO₂, less this stack's.", "check_against_measurements": "This method missed its check: for six elements, differences between mean shifts were 0.32 V off, where 0.25 was allowed and predicting no change gives 0.44. That supports a large change's direction, and not its size. The other quantities are unchecked. No measured shift was compared for V. No measured shift was compared for Zr.", "limits": "There is no silicon channel, gate metal or fixed charge, and the layer was put at the interface by hand. The potentials have no explicit long-range electrostatics. PET-MAD's energies favour large dipoles more than r²SCAN's do, so it probably exaggerates differences between layers. The slab's free faces can set its gap. The melt's height is fixed by an assumed volume for each oxide, which the added thickness mostly repeats.", "note": "This is one small glass. Its step scatters from glass to glass by 0.6 to 1.2 V, depending on the layer, so only the mean of many is a prediction. A state's shares are as the DFT code divides it among the atoms, and another division would give other shares.", "zero_of_the_shifts": "The blank only adds HfO₂ to HfO₂, which should shift nothing, yet its vacuum step lies 0.26 ± 0.05 V from that of the stack with no layer, for an unknown cause. So the zero of these shifts is unsure by about that much, and those from the blank were mostly more negative than the measured ones. This layer's mean shift is negative from the blank and positive from the stack with no layer, so the calculation doesn't show which way it moves a threshold.", "threshold_shift_of_all_cells_V": {"mean": -0.141, "standard_error": 0.065, "cells": 125, "mean_from_the_stack_with_no_layer": 0.126}, "r2SCAN": {"vacuum_step_hafnia_less_silica_eV": -0.533, "slab_gap_eV": 2.029, "highest_filled_state_shares": {"O": 0.95, "Si": 0.0, "Hf": 0.05, "V": 0.0, "Zr": 0.0}, "lowest_empty_state_shares": {"O": 0.27, "Si": 0.01, "Hf": 0.02, "V": 0.69, "Zr": 0.01}, "threshold_shift_V": -1.092, "largest_force_left_eV_per_angstrom": 0.087, "dopants": {"V": {"effective_coordination_number": 3.86, "oxygen_bond_angstrom": 1.703, "share_of_its_oxygens_on_Si": 0.22, "share_of_its_oxygens_on_Hf": 0.61}, "Zr": {"effective_coordination_number": 5.34, "oxygen_bond_angstrom": 2.099, "share_of_its_oxygens_on_Si": 0.09, "share_of_its_oxygens_on_Hf": 0.55}}, "Si_O_Si_bridges": 44, "oxygens_on_one_Si": 8, "O_O_bonds": 0}, "structure_from_the_learned_potentials": {"cell_angstrom": [10.5, 10.5, 30.0], "elements": "O Si O O O O O O O O O O O Si Si Si O O Si Si O O O O Si Si O Si Si O Si O Si O O O O Si O Si Si O O O Si O O O O O Si O O O O O O O Si O Si O Si O O Si Si Si Si O O O O Hf O O O Hf O O O Hf O O Hf O O Hf Hf O O Hf O O O O Hf O O O O Hf Hf O Hf O Hf Hf O Hf O O O Hf O O Hf O O Hf O O O Hf Hf O Hf O O O O Hf Hf O O Hf O O O O O Hf O O O O O V O Zr O Zr O O V O O O O O O O O V V V O O V O O", "tags": "100110001110111100110010000011100110110001111101011010011110000111001100121121222111221122211111122121222221211212221121221121112212211221112221111111111111111111111111111", "positions_angstrom": [[7.927, 8.747, 12.289], [8.002, 7.991, 6.123], [7.133, 3.147, 7.494], [8.024, 6.485, 9.515], [1.191, 6.414, 10.614], [8.863, 3.274, 5.586], [6.727, 7.056, 5.736], [1.797, 2.548, 8.573], [10.32, 7.641, 12.373], [5.103, 7.151, 12.193], [3.422, 10.2, 17.814], [3.029, 1.208, 6.659], [9.954, 10.278, 12.154], [7.09, 9.827, 13.113], [9.778, 3.476, 11.864], [4.62, 8.024, 13.439], [7.755, 9.486, 5.462], [6.931, 1.698, 5.237], [4.945, 5.651, 11.605], [2.359, 9.994, 13.87], [6.109, 5.636, 7.869], [7.339, 0.576, 7.598], [10.111, 3.382, 10.257], [2.779, 5.827, 8.475], [5.842, 5.8, 6.282], [6.678, 1.872, 8.364], [9.803, 2.257, 8.042], [6.895, 0.259, 6.039], [4.523, 8.901, 9.537], [5.542, 10.181, 16.24], [0.642, 6.234, 12.155], [10.271, 7.116, 8.254], [10.006, 3.238, 6.724], [10.054, 5.027, 12.183], [5.571, 2.32, 14.157], [5.298, 10.439, 6.041], [6.029, 5.372, 10.469], [5.672, 1.018, 11.008], [10.113, 4.796, 7.169], [2.876, 5.554, 6.875], [8.895, 7.682, 8.913], [6.738, 1.742, 9.983], [4.554, 2.048, 11.619], [5.008, 10.094, 10.563], [9.447, 8.806, 11.698], [1.123, 9.298, 14.634], [8.03, 8.326, 7.708], [3.516, 5.494, 10.92], [1.516, 6.285, 6.29], [3.394, 8.984, 13.134], [0.592, 0.902, 11.872], [4.183, 9.732, 8.207], [5.934, 8.918, 13.864], [0.881, 2.665, 6.074], [4.234, 6.1, 6.152], [9.314, 8.711, 10.086], [1.8, 6.005, 13.244], [3.231, 8.014, 9.977], [2.65, 6.474, 9.953], [3.01, 3.944, 6.682], [10.464, 6.344, 6.83], [6.355, 4.455, 5.467], [4.367, 0.51, 7.245], [8.368, 2.939, 12.462], [0.65, 1.002, 10.242], [6.44, 6.354, 9.266], [2.219, 2.569, 6.993], [7.271, 3.165, 5.881], [0.348, 2.3, 9.302], [5.714, 7.811, 9.344], [9.401, 7.14, 5.824], [5.075, 1.674, 8.147], [5.943, 9.517, 19.979], [9.2, 10.084, 24.335], [8.93, 9.6, 20.091], [3.656, 10.234, 20.438], [5.7, 8.621, 22.941], [9.054, 5.826, 20.676], [2.2, 0.844, 22.755], [2.201, 3.369, 22.943], [7.451, 0.878, 24.71], [7.472, 8.356, 19.372], [4.283, 2.202, 16.934], [7.432, 7.266, 21.161], [7.449, 7.502, 23.231], [3.949, 6.128, 24.702], [7.397, 4.768, 20.455], [3.385, 4.028, 18.152], [2.201, 10.086, 24.336], [3.952, 8.936, 24.762], [9.198, 0.838, 22.752], [5.587, 0.867, 20.676], [7.462, 1.67, 21.095], [3.941, 5.224, 16.438], [4.052, 2.128, 21.136], [1.771, 3.791, 16.73], [7.69, 2.266, 14.234], [3.951, 0.878, 24.706], [2.201, 8.619, 22.944], [9.17, 8.113, 15.425], [5.701, 6.095, 22.75], [0.217, 8.578, 19.433], [3.95, 2.253, 23.236], [9.2, 3.364, 22.946], [5.7, 4.838, 24.332], [7.447, 3.688, 24.761], [3.949, 7.504, 23.233], [2.162, 6.12, 20.473], [7.449, 8.936, 24.758], [4.102, 8.575, 19.391], [7.064, 2.269, 16.338], [0.452, 3.685, 24.761], [3.927, 4.886, 20.091], [5.701, 10.087, 24.335], [9.202, 8.615, 22.943], [0.448, 6.126, 24.711], [9.354, 1.044, 20.507], [1.934, 5.305, 18.662], [9.204, 6.088, 22.75], [2.235, 1.207, 20.573], [2.195, 6.092, 22.752], [3.951, 3.688, 24.761], [0.398, 7.275, 21.091], [7.358, 8.946, 15.873], [0.45, 7.499, 23.236], [9.476, 4.43, 17.294], [5.698, 5.778, 20.598], [3.968, 7.29, 21.062], [0.451, 8.935, 24.763], [7.45, 6.129, 24.702], [5.753, 7.112, 19.096], [2.2, 4.836, 24.334], [7.449, 2.251, 23.236], [0.476, 2.09, 21.215], [0.18, 4.735, 20.283], [0.451, 2.25, 23.235], [5.7, 3.37, 22.941], [3.15, 0.341, 15.012], [9.448, 2.325, 15.255], [6.093, 1.446, 18.802], [5.703, 0.844, 22.754], [9.2, 4.836, 24.335], [0.448, 0.876, 24.707], [4.009, 7.821, 17.327], [7.864, 4.256, 14.842], [6.4, 7.159, 16.163], [2.234, 2.559, 19.038], [9.342, 3.995, 15.632], [3.073, 3.429, 13.932], [0.386, 3.641, 18.536], [9.668, 2.123, 18.906], [2.035, 5.035, 15.092], [7.773, 9.302, 17.642], [9.15, 7.124, 19.107], [4.731, 6.78, 16.3], [4.148, 7.09, 14.666], [7.777, 0.018, 14.419], [2.166, 7.855, 19.363], [1.929, 0.408, 12.62], [1.257, 6.843, 15.918], [5.589, 4.074, 18.159], [0.363, 8.911, 17.394], [0.334, 2.374, 12.482], [0.348, 8.248, 15.846], [4.089, 0.43, 16.509], [5.96, 2.543, 17.544], [0.815, 10.365, 20.03], [6.611, 0.608, 12.28], [4.484, 3.044, 13.134], [5.2, 4.599, 12.799], [0.105, 4.713, 14.77]]}, "structure_after_r2SCAN": {"cell_angstrom": [10.5, 10.5, 30.0], "elements": "O Si O O O O O O O O O O O Si Si Si O O Si Si O O O O Si Si O Si Si O Si O Si O O O O Si O Si Si O O O Si O O O O O Si O O O O O O O Si O Si O Si O O Si Si Si Si O O O O Hf O O O Hf O O O Hf O O Hf O O Hf Hf O O Hf O O O O Hf O O O O Hf Hf O Hf O Hf Hf O Hf O O O Hf O O Hf O O Hf O O O Hf Hf O Hf O O O O Hf Hf O O Hf O O O O O Hf O O O O O V O Zr O Zr O O V O O O O O O O O V V V O O V O O", "tags": "100110001110111100110010000011100110110001111101011010011110000111001100121121222111221122211111122121222221211212221121221121112212211221112221111111111111111111111111111", "positions_angstrom": [[7.998, 8.681, 12.33], [8.002, 7.991, 6.123], [7.133, 3.147, 7.494], [8.034, 6.476, 9.503], [1.23, 6.366, 10.638], [8.863, 3.274, 5.586], [6.727, 7.056, 5.736], [1.797, 2.548, 8.573], [10.397, 7.618, 12.381], [5.132, 7.096, 12.239], [3.595, 10.08, 17.795], [3.029, 1.208, 6.659], [10.001, 10.247, 12.148], [7.158, 9.774, 13.132], [9.817, 3.457, 11.889], [4.663, 8.008, 13.464], [7.755, 9.486, 5.462], [6.931, 1.698, 5.237], [4.976, 5.618, 11.612], [2.458, 9.972, 13.882], [6.109, 5.636, 7.869], [7.339, 0.576, 7.598], [10.123, 3.368, 10.274], [2.779, 5.827, 8.475], [5.842, 5.8, 6.282], [6.678, 1.872, 8.364], [9.803, 2.257, 8.042], [6.895, 0.259, 6.039], [4.538, 8.892, 9.533], [5.702, 10.096, 16.245], [0.706, 6.2, 12.19], [10.271, 7.116, 8.254], [10.006, 3.238, 6.724], [10.106, 5.001, 12.229], [5.702, 2.313, 14.192], [5.298, 10.439, 6.041], [6.058, 5.357, 10.469], [5.737, 0.965, 11.026], [10.113, 4.796, 7.169], [2.876, 5.554, 6.875], [8.895, 7.682, 8.913], [6.756, 1.721, 9.979], [4.621, 1.978, 11.67], [5.061, 10.06, 10.559], [9.503, 8.767, 11.711], [1.271, 9.229, 14.687], [8.03, 8.326, 7.708], [3.557, 5.472, 10.906], [1.516, 6.285, 6.29], [3.446, 8.958, 13.085], [0.635, 0.877, 11.882], [4.183, 9.732, 8.207], [5.979, 8.901, 13.858], [0.881, 2.665, 6.074], [4.234, 6.1, 6.152], [9.327, 8.69, 10.098], [1.872, 5.96, 13.268], [3.25, 8.001, 9.979], [2.676, 6.457, 9.961], [3.01, 3.944, 6.682], [10.464, 6.344, 6.83], [6.355, 4.455, 5.467], [4.367, 0.51, 7.245], [8.415, 2.913, 12.494], [0.682, 0.998, 10.249], [6.451, 6.343, 9.268], [2.219, 2.569, 6.993], [7.271, 3.165, 5.881], [0.352, 2.292, 9.309], [5.726, 7.799, 9.334], [9.401, 7.14, 5.824], [5.075, 1.674, 8.147], [6.278, 9.476, 20.149], [9.547, 10.049, 24.449], [9.255, 9.601, 20.123], [3.986, 10.248, 20.428], [6.046, 8.585, 23.056], [9.385, 5.82, 20.792], [2.546, 0.808, 22.869], [2.547, 3.334, 23.057], [7.797, 0.842, 24.825], [7.801, 8.336, 19.475], [4.492, 2.088, 17.028], [7.764, 7.244, 21.27], [7.796, 7.467, 23.345], [4.295, 6.093, 24.816], [7.728, 4.769, 20.526], [3.672, 4.024, 18.232], [2.547, 10.05, 24.45], [4.298, 8.901, 24.876], [9.545, 0.803, 22.866], [5.93, 0.845, 20.787], [7.802, 1.648, 21.195], [4.185, 5.15, 16.426], [4.386, 2.099, 21.249], [2.013, 3.785, 16.818], [7.828, 2.193, 14.284], [4.297, 0.843, 24.82], [2.547, 8.584, 23.058], [9.352, 8.066, 15.501], [6.047, 6.06, 22.864], [0.556, 8.562, 19.544], [4.296, 2.218, 23.35], [9.546, 3.328, 23.06], [6.047, 4.802, 24.446], [7.794, 3.653, 24.875], [4.295, 7.469, 23.347], [2.502, 6.109, 20.575], [7.796, 8.901, 24.872], [4.443, 8.54, 19.497], [7.24, 2.132, 16.351], [0.798, 3.65, 24.875], [4.273, 4.883, 20.148], [6.048, 10.052, 24.449], [9.548, 8.58, 23.057], [0.794, 6.091, 24.825], [9.696, 1.021, 20.621], [2.245, 5.3, 18.76], [9.55, 6.052, 22.864], [2.568, 1.205, 20.684], [2.541, 6.057, 22.866], [4.297, 3.652, 24.875], [0.732, 7.248, 21.194], [7.516, 8.876, 15.901], [0.796, 7.463, 23.35], [9.736, 4.29, 17.345], [6.044, 5.777, 20.715], [4.311, 7.271, 21.164], [0.797, 8.9, 24.877], [7.796, 6.094, 24.817], [6.105, 7.091, 19.199], [2.546, 4.801, 24.448], [7.795, 2.216, 23.351], [0.817, 2.082, 21.32], [0.475, 4.706, 20.363], [0.797, 2.215, 23.349], [6.046, 3.335, 23.055], [3.314, 0.291, 14.998], [9.599, 2.162, 15.281], [6.397, 1.39, 18.886], [6.049, 0.809, 22.868], [9.547, 4.8, 24.449], [0.794, 0.84, 24.821], [4.313, 7.692, 17.47], [8.084, 4.148, 14.939], [6.572, 7.072, 16.065], [2.545, 2.56, 19.132], [9.564, 3.826, 15.705], [3.164, 3.335, 13.974], [0.688, 3.604, 18.637], [10.0, 2.072, 19.002], [2.19, 4.966, 15.134], [7.889, 9.201, 17.675], [9.482, 7.114, 19.22], [4.917, 6.72, 16.306], [4.187, 7.148, 14.747], [7.879, -0.047, 14.424], [2.502, 7.838, 19.481], [1.961, 0.395, 12.66], [1.365, 6.744, 15.961], [5.856, 3.991, 18.142], [0.59, 8.843, 17.474], [0.374, 2.348, 12.486], [0.518, 8.193, 15.922], [4.249, 0.351, 16.517], [6.179, 2.431, 17.593], [1.143, 10.343, 20.161], [6.708, 0.542, 12.264], [4.576, 2.977, 13.17], [5.233, 4.539, 12.782], [0.319, 4.489, 14.776]]}, "run_times": ["melt and quench of 2 cells with the learned potential PET-MAD, 64 runs (171 atoms): 2,370 to 6,006 s each on 4 vCPUs (AMD EPYC, Intel Xeon).", "r²SCAN relaxation, 128 runs (171 atoms): 114 to 1,258 s each on 16 vCPUs (AMD EPYC, Intel Xeon).", "HSE06 single point, 3 runs (171 atoms): 1,173 to 1,382 s each on 16 vCPUs (Intel Xeon)."]}